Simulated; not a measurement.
{"formula": "Ca2LaAg", "space_group": "P4mm", "property": "magnetic ground state among collinear orders", "method": {"name": "r²SCAN", "program": "dft", "known_error": "On metals with no moment on V to Ni or in an f shell in our tests, it told rightly whether a magnet has a net moment or is an antiferromagnet in 4 of 7, gave moments to 7 of 18 that have no magnetic order, and made weak magnets' moments several times too large. Its competing phases and elements may have used any of our builds. Put on one zero, their energies agreed within 0.13 meV per atom in nine of ten, but about one magnetic run in fifty ended in another state."}, "notes": ["The moments are spins alone, and a site's is that within a sphere whose radius is about 0.4 of its atom's shortest bond.", "A label such as Ca1 counts that element's sites, in the structure's order.", "r²SCAN can give a metal moments that are too large, or that the real one lacks, and can choose the wrong order."], "caution": "Some of these results are doubtful; see the notes after them.", "values": {"magnetic_order": "ferromagnetic", "kind_of_order_is_decided_in_this_method": false, "net_moment_μB_per_formula_unit": 0.72, "magnetisation_T": 0.061, "site_moments_μB": {"Ca1": [0.05, 0.0], "Ca2": 0.1, "La": [0.28, 0.11]}, "spin_polarisation_at_fermi_level_percent": -5}, "structure": {"cell": {"a": 3.779, "c": 9.587}, "sites": [["Ca", "1a", 0, 0, 0], ["Ca", "1b", 0.5, 0.5, 0.3156], ["La", "1a", 0, 0, 0.6183], ["Ag", "1b", 0.5, 0.5, 0.8171]], "relaxed_in": "r²SCAN", "starting_structure": "a calculated one from the Alexandria database"}, "ground_state": {"method": "r²SCAN", "program": "dft", "energy_above_hull_meV_per_atom": 55}, "notes_on_the_results": {"notes": ["A rougher run with slight opposed spins ended close enough in energy to parallel spins that those may not be the lowest, so the kind of order isn't decided.", "By their coarse meshes of k-points, the list's energies can be several meV off.", "The polarisation is averaged over about 0.1 eV, and is negative since it favours the minority spin.", "This is the lowest state found from seven collinear starts. The list's distances and energies, per magnetic atom, are from rougher runs with fewer k-points, on the structure relaxed from parallel spins. With the two compared states relaxed and with the full k-points, the best other state lies 82 meV per magnetic atom higher. Most of the moment lies outside the spheres of the atoms that count as magnetic, so these energies aren't couplings between those atoms' spins. One rougher run, whose opposed spins are slight within the atomic spheres, ended 21 meV per magnetic atom above parallel spins, and isn't counted among the other states. So parallel spins may lead by less or not at all. The atoms that count as magnetic here are half of the La.", "In its magnetic order, a distortion shifts atoms by up to 0.06 Å, which is averaged out in the structure that is given."]}}